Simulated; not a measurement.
{"formula": "C13H10ClNO", "space_group": "P-1", "property": "spin–orbit splittings at the band edges", "method": {"name": "r²SCAN with spin–orbit coupling", "program": "dft", "known_error": "In our tests on 11 semiconductors with no atom heavier than tellurium, r²SCAN's split-off energies were typically 5% under the measured ones (in Carrier and Wei, arXiv:cond-mat/0403409), while its gaps are usually too narrow, and its spin splittings have had only one test against measurement (Sakano et al., arXiv:1205.3005)."}, "notes": ["The bands, and so the gap, were made self-consistent with spin–orbit coupling, with no atom moved.", "The crystal has an inversion, which with time reversal keeps every level twofold, so no band's spins are split.", "Coordinates of k are in the reciprocal axes of the conventional cell.", "The remaining notes are on the crystal's structure and ground state.", "In a crystal of molecules, the gap in r²SCAN+rVV10 was typically 35 to 45% narrower than by G₀W₀ in our tests."], "structure": {"cell": {"a": 5.384, "b": 7.337, "c": 13.601, "alpha": 106.96, "beta": 100.92, "gamma": 90.04}, "sites": [["C", "2i", 0.016, 0.2269, 0.1478], ["C", "2i", 0.078, 0.6775, 0.6785], ["C", "2i", 0.1426, 0.6894, 0.784], ["C", "2i", 0.1484, 0.2516, 0.3604], ["C", "2i", 0.2068, 0.1756, 0.6618], ["C", "2i", 0.2095, 0.1722, 0.7634], ["C", "2i", 0.2413, 0.157, 0.187], ["C", "2i", 0.3098, 0.1692, 0.2926], ["C", "2i", 0.3732, 0.6643, 0.1803], ["C", "2i", 0.377, 0.6641, 0.2825], ["C", "2i", 0.4137, 0.257, 0.638], ["C", "2i", 0.4189, 0.2534, 0.8413], ["C", "2i", 0.4253, 0.2592, 0.5298], ["H", "2i", 0.0362, 0.7848, 0.9349], ["H", "2i", 0.0408, 0.2772, 0.5002], ["H", "2i", 0.0428, 0.1108, 0.6014], ["H", "2i", 0.0523, 0.106, 0.782], ["H", "2i", 0.2052, 0.618, 0.626], ["H", "2i", 0.2118, 0.6012, 0.1183], ["H", "2i", 0.2176, 0.6004, 0.3012], ["H", "2i", 0.3184, 0.633, 0.8125], ["H", "2i", 0.3658, 0.0898, 0.1347], ["H", "2i", 0.4836, 0.1124, 0.3219], ["O", "2i", 0.3709, 0.737, 0.4985], ["N", "2i", 0.1956, 0.2578, 0.4665], ["Cl", "2i", 0.419, 0.249, 0.9682]], "relaxed_in": "r²SCAN+rVV10", "starting_structure": "a measured one from the Crystallography Open Database"}, "values": {"r²SCAN_gap_without_the_coupling_eV": 3.27, "r²SCAN_gap_with_the_coupling_eV": 3.27, "valence_top_at": "Γ", "conduction_bottom_at": "near k = (−0.46, 0.21, 0.12)", "valence_spin_splitting_meV": 0, "valence_spin_splitting_coefficient_α_eV_Å": 0, "conduction_spin_splitting_meV": 0, "conduction_spin_splitting_coefficient_α_eV_Å": 0}, "ground_state": {"method": "r²SCAN+rVV10", "program": "dft", "energy_above_hull_meV_per_atom": 224, "magnetic_order": "none"}, "notes_on_the_results": {"notes": ["Without the coupling, neither edge is a threefold level that lies clear of the other bands, so no split-off energy is given.", "The remaining notes are on the crystal's structure and ground state.", "Its volume ends 8% smaller than in the measured structure from which it began. The calculation leaves out thermal and zero-point expansion."]}, "run_times": {"this_property": ["r²SCAN single point, 2 runs (52 atoms): 8 s (24 k-points) and 20 s (96 k-points) on 16 vCPUs (AMD EPYC).", "r²SCAN single point with band energies, 3 runs (52 atoms, 24 k-points): from 10 s (bands at 22 k-points) to 25 s (bands at 109 k-points) on 16 vCPUs (AMD EPYC), summing to 46 s.", "r²SCAN+SOC single point with band energies (52 atoms, 24 k-points, with a search for the band edges over many further k-points): 30 s on 16 vCPUs (AMD EPYC).", "Together these used 28 vCPU-minutes."]}}